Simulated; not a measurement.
{"formula": "NbV2Sn", "space_group": "P4/mmm", "property": "Bader charges", "method": {"name": "r²SCAN, with Bader's analysis of the density", "program": "our DFT code", "known_error": "In our tests on over 100 crystals, our DFT code's and VASP's mean charges of an element differed by 0.01 e in the median, and by about 0.3 e at most, in perchlorates, where our DFT code's match a calculation with all the electrons."}, "notes": ["A Bader charge is not an oxidation state: in a salt it's usually smaller, and in an alloy it also counts how the atoms share the space.", "Our own script averages the atoms' charges, and gives any maximum of the density on a bond between two like atoms of a non-metal or metalloid to those atoms.", "Electrons between the atoms, as in an electride, count as an atom's unless the density has a maximum there.", "The values leave out spin–orbit coupling.", "The remaining notes are on the crystal's structure and ground state.", "r²SCAN can give a metal moments that are too large, or that the real one lacks, and can choose the wrong order.", "r²SCAN's large moments on V made several metals' volumes over 5% too large in our tests."], "structure": {"cell": {"a": 3.364, "c": 5.997}, "sites": [["Nb", "1a", 0, 0, 0], ["V", "2h", 0.5, 0.5, 0.2317], ["Sn", "1b", 0, 0, 0.5]], "relaxed_in": "r²SCAN", "starting_structure": "a calculated one from the Alexandria database"}, "values": {"mean_charges_e": {"Nb": 0.06, "V": 0.37, "Sn": -0.8}, "mean_basin_volumes_Å3": {"Nb": 17.9, "V": 13.5, "Sn": 23.0}}, "ground_state": {"method": "r²SCAN", "program": "our DFT code", "energy_above_hull_meV_per_atom": 61, "magnetic_order": "antiferromagnetic"}, "run_times": {"this_property": ["Our DFT code, r²SCAN single point with Bader charges (8 atoms, 640 k-points, spin-polarised): 74 s on 4 vCPUs (Intel Xeon)."]}}